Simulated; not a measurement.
{"material": "amorphous SiO₂/largely crystalline HfO₂ with an oxide layer of 50% Sc and 50% Tc", "family": "dipole layers between amorphous silica and largely crystalline hafnia", "design": {"dopant": "Sc", "codopant": "Tc", "share": 50}, "added_cations_1e14_per_cm2": {"Sc": 3.63, "Tc": 3.63}, "method": "Learned potentials made this structure. NEP89 quenched the two films, and PET-MAD relaxed them, and then, with every mass set to 25 u, melted the middle of the stack at 5000 K, held it at 3200 K for 4.5 ps, cooled it to 1400 K in 9 ps and then to 100 K, and relaxed it. r²SCAN at 500 eV (PAW, Γ point, dipole correction) then relaxed it for up to 12 steps, towards 0.12 eV/Å. Atoms tagged 0 stayed where the potentials put them, and those tagged 2 moved as one body. The undoped stacks' and crystalline oxides' values were calculated beforehand in the DFT code, with the same PAW files. A threshold shift is the vacuum step of a blank, which is the same stack with a layer of HfO₂, less this stack's. In trials with Tc alone, no chain of bonds joined the silica to the hafnia in 8 of 11 cells. The shift of such a cell is that of two separate faces with the oxide between them, and not of a bonded gate stack.", "check_against_measurements": "This method missed its check: for six elements, differences between mean shifts were 0.32 V off, where 0.25 was allowed and predicting no change gives 0.44. That supports a large change's direction, and not its size. The other quantities are unchecked. Measured with Sc alone, in other stacks: −0.05 V for a whole film of its oxide, with fixed charge taken out (Adachi et al., ECS Transactions 11(4), 157, 2007). No measured shift was compared for Tc.", "limits": "There is no silicon channel, gate metal or fixed charge, and the layer was put at the interface by hand. The potentials have no explicit long-range electrostatics. PET-MAD's energies favour large dipoles more than r²SCAN's do, so it probably exaggerates differences between layers. The slab's free faces can set its gap. The melt's height is fixed by an assumed volume for each oxide, which the added thickness mostly repeats.", "note": "This is one small glass. Its step scatters from glass to glass by 0.6 to 1.2 V, depending on the layer, so only the mean of many is a prediction. A state's shares are as the DFT code divides it among the atoms, and another division would give other shares.", "zero_of_the_shifts": "The blank only adds HfO₂ to HfO₂, which should shift nothing, yet its vacuum step lies 0.26 ± 0.05 V from that of the stack with no layer, for an unknown cause. So the zero of these shifts is unsure by about that much, and those from the blank were mostly more negative than the measured ones. This layer's mean shift is negative from the blank and positive from the stack with no layer, so the calculation doesn't show which way it moves a threshold.", "threshold_shift_of_all_cells_V": {"mean": -0.241, "standard_error": 0.084, "cells": 105, "mean_from_the_stack_with_no_layer": 0.039}, "r2SCAN": {"vacuum_step_hafnia_less_silica_eV": -0.912, "slab_gap_eV": 1.996, "highest_filled_state_shares": {"O": 0.95, "Si": 0.0, "Hf": 0.05, "Sc": 0.0, "Tc": 0.0}, "lowest_empty_state_shares": {"O": 0.49, "Si": 0.0, "Hf": 0.01, "Sc": 0.02, "Tc": 0.48}, "threshold_shift_V": 0.138, "largest_force_left_eV_per_angstrom": 0.069, "dopants": {"Sc": {"effective_coordination_number": 4.94, "oxygen_bond_angstrom": 2.08, "share_of_its_oxygens_on_Si": 0.11, "share_of_its_oxygens_on_Hf": 0.89}, "Tc": {"effective_coordination_number": 3.92, "oxygen_bond_angstrom": 1.723, "share_of_its_oxygens_on_Si": 0.0, "share_of_its_oxygens_on_Hf": 0.53}}, "Si_O_Si_bridges": 46, "oxygens_on_one_Si": 4, "O_O_bonds": 0}, "structure_from_the_learned_potentials": {"cell_angstrom": [10.5, 10.5, 31.0], "elements": "O O O O O O Si O O O O Si O Si O O O O O O Si Si O O O Si O O Si Si O O Si O O O Si Si O O O Si O Si O Si O O O O O Si Si Si O O Si Si O Si O Si O Si O O O Si O O O Si O O O Hf O O O Hf Hf Hf O O O Hf Hf O O O O O O O O O O O Hf O O Hf O Hf O Hf O O Hf Hf O O Hf O O Hf Hf Hf O O O O O Hf Hf Hf O O O O O O Hf O O O Hf Hf O O Hf Hf O O Sc O O O O Tc O O Tc Sc Sc Tc O O O O O Sc O O O O O O O O Tc O", "tags": "1000110101101101010001000110101111010011010010111001100011011011001000101211222212112122121222211111122121122121211221122221211112122112111222121111111111111111111111111111", "positions_angstrom": [[0.242, 5.852, 12.772], [0.661, 9.747, 8.352], [6.392, 0.08, 6.088], [7.056, 6.276, 7.977], [9.447, 1.174, 11.899], [6.61, 4.358, 9.806], [3.548, 4.322, 8.599], [1.476, 0.673, 12.746], [1.014, 5.761, 5.73], [0.957, 9.561, 10.811], [1.339, 8.416, 13.481], [2.032, 4.522, 6.028], [3.488, 9.794, 14.125], [7.266, 9.318, 10.033], [0.21, 8.219, 6.234], [8.637, 2.086, 9.624], [8.786, 9.761, 7.077], [3.612, 5.374, 9.801], [6.623, 9.384, 8.502], [3.448, 2.837, 9.246], [7.683, 5.137, 8.908], [10.497, 7.377, 13.295], [4.848, 4.446, 7.63], [6.923, 8.059, 6.152], [3.56, 4.6, 5.377], [10.341, 5.98, 9.651], [4.942, 4.048, 11.748], [0.083, 6.417, 8.141], [1.461, 10.498, 9.583], [8.781, 2.547, 8.102], [6.584, 8.123, 10.902], [2.55, 4.95, 12.19], [1.914, 9.978, 13.735], [3.126, 3.963, 21.123], [0.452, 0.403, 5.974], [0.642, 3.143, 12.324], [10.4, 6.648, 6.531], [6.131, 1.59, 6.655], [0.628, 4.738, 10.322], [8.883, 9.038, 9.922], [1.228, 3.154, 5.58], [0.986, 4.672, 11.922], [7.602, 1.926, 7.214], [0.953, 1.858, 6.54], [0.394, 7.248, 10.433], [5.069, 4.354, 6.023], [8.758, 5.805, 9.919], [4.532, 6.674, 11.845], [7.338, 2.842, 11.798], [2.431, 1.623, 7.15], [10.278, 2.245, 7.595], [0.525, 1.608, 11.798], [8.105, 1.581, 11.064], [3.51, 1.493, 8.342], [5.62, 2.829, 5.703], [5.017, 1.381, 7.808], [6.115, 7.104, 12.104], [6.524, 4.207, 11.427], [8.871, 6.285, 6.044], [3.901, 5.252, 11.392], [1.017, 1.448, 10.229], [7.275, 6.494, 6.386], [6.945, 5.658, 12.075], [10.143, 8.602, 10.834], [2.263, 4.556, 7.64], [8.531, 4.134, 7.97], [7.154, 0.275, 10.801], [10.399, 9.663, 6.907], [6.222, 5.468, 5.631], [3.064, 0.186, 9.151], [5.411, 3.44, 16.113], [7.186, 9.444, 6.967], [2.245, 6.508, 19.94], [4.054, 10.175, 25.611], [9.256, 0.971, 20.128], [9.413, 7.863, 21.407], [9.291, 2.528, 23.61], [7.55, 7.735, 25.566], [7.556, 10.177, 25.614], [5.802, 3.776, 25.194], [5.826, 2.65, 21.533], [7.553, 1.117, 24.089], [4.093, 7.119, 18.284], [7.447, 1.337, 21.903], [4.052, 2.482, 25.561], [3.969, 0.329, 20.14], [4.057, 6.362, 24.088], [9.304, 10.498, 23.8], [4.314, 10.226, 18.184], [4.051, 4.925, 25.619], [7.513, 3.854, 21.902], [2.297, 2.522, 23.608], [0.557, 4.922, 25.623], [9.298, 7.776, 23.608], [5.806, 10.499, 23.796], [0.571, 1.556, 21.771], [0.348, 7.305, 17.508], [0.052, 1.605, 17.537], [4.156, 5.742, 19.832], [7.588, 6.548, 21.959], [2.26, 1.44, 20.026], [5.806, 9.027, 25.186], [5.799, 2.525, 23.606], [3.194, 10.119, 16.433], [7.552, 4.927, 25.623], [9.133, 2.61, 21.419], [7.807, 5.057, 15.406], [0.547, 2.48, 25.564], [9.3, 3.777, 25.198], [6.062, 7.885, 21.538], [5.805, 5.246, 23.804], [4.27, 1.264, 21.938], [7.553, 6.365, 24.094], [7.718, 9.125, 21.425], [7.84, 1.153, 17.829], [2.307, 9.024, 25.186], [0.557, 6.359, 24.091], [7.457, 0.162, 20.037], [4.12, 6.848, 21.759], [2.313, 7.771, 23.602], [7.546, 2.484, 25.566], [4.06, 7.733, 25.559], [9.305, 5.25, 23.811], [2.078, 7.756, 21.553], [4.053, 1.113, 24.086], [7.532, 5.125, 20.276], [2.625, 8.037, 16.02], [8.85, 3.741, 19.815], [2.576, 9.249, 20.239], [0.562, 7.73, 25.558], [5.818, 1.427, 19.869], [2.305, 5.244, 23.801], [9.304, 9.028, 25.191], [1.161, 3.613, 19.334], [0.409, 3.921, 21.744], [0.555, 10.171, 25.617], [0.624, 8.476, 15.928], [5.55, 8.556, 18.177], [9.564, 8.281, 12.317], [2.302, 10.496, 23.797], [0.552, 1.112, 24.091], [2.303, 3.776, 25.194], [3.257, 1.751, 16.602], [5.806, 7.774, 23.602], [2.148, 7.798, 18.342], [9.986, 8.913, 19.675], [8.84, 6.644, 19.769], [9.464, 9.59, 16.703], [3.744, 4.213, 18.218], [1.651, 3.096, 20.841], [6.723, 4.84, 18.001], [0.551, 9.151, 21.871], [6.697, 5.681, 16.484], [9.053, 7.931, 18.266], [0.636, 10.466, 20.352], [3.803, 3.428, 16.646], [2.887, 4.318, 15.567], [7.24, 7.266, 17.04], [5.545, 4.326, 20.411], [0.468, 6.608, 21.977], [9.953, 7.334, 14.79], [4.479, 7.964, 14.69], [5.359, 9.319, 20.317], [5.18, 6.084, 15.728], [5.071, 9.001, 16.224], [1.717, 9.668, 17.679], [7.392, 9.218, 18.616], [1.306, 10.35, 15.211], [6.062, 7.8, 13.535], [8.94, 1.574, 15.318], [9.209, 0.886, 16.825], [6.011, 6.799, 19.813]]}, "structure_after_r2SCAN": {"cell_angstrom": [10.5, 10.5, 31.0], "elements": "O O O O O O Si O O O O Si O Si O O O O O O Si Si O O O Si O O Si Si O O Si O O O Si Si O O O Si O Si O Si O O O O O Si Si Si O O Si Si O Si O Si O Si O O O Si O O O Si O O O Hf O O O Hf Hf Hf O O O Hf Hf O O O O O O O O O O O Hf O O Hf O Hf O Hf O O Hf Hf O O Hf O O Hf Hf Hf O O O O O Hf Hf Hf O O O O O O Hf O O O Hf Hf O O Hf Hf O O Sc O O O O Tc O O Tc Sc Sc Tc O O O O O Sc O O O O O O O O Tc O", "tags": "1000110101101101010001000110101111010011010010111001100011011011001000101211222212112122121222211111122121122121211221122221211112122112111222121111111111111111111111111111", "positions_angstrom": [[0.253, 5.828, 12.773], [0.661, 9.747, 8.352], [6.392, 0.08, 6.088], [7.056, 6.276, 7.977], [9.432, 1.174, 11.91], [6.6, 4.383, 9.812], [3.548, 4.322, 8.599], [1.404, 0.622, 12.856], [1.014, 5.761, 5.73], [0.951, 9.551, 10.812], [1.422, 8.346, 13.374], [2.032, 4.522, 6.028], [3.376, 9.794, 14.349], [7.255, 9.33, 10.048], [0.21, 8.219, 6.234], [8.651, 2.092, 9.625], [8.786, 9.761, 7.077], [3.599, 5.377, 9.792], [6.623, 9.384, 8.502], [3.448, 2.837, 9.246], [7.683, 5.137, 8.908], [10.557, 7.364, 13.293], [4.848, 4.446, 7.63], [6.923, 8.059, 6.152], [3.56, 4.6, 5.377], [10.341, 5.973, 9.652], [4.942, 4.056, 11.745], [0.083, 6.417, 8.141], [1.462, 10.489, 9.594], [8.781, 2.547, 8.102], [6.56, 8.172, 10.958], [2.552, 4.919, 12.18], [1.817, 9.898, 13.842], [2.842, 3.775, 21.322], [0.452, 0.403, 5.974], [0.65, 3.118, 12.345], [10.4, 6.648, 6.531], [6.131, 1.59, 6.655], [0.622, 4.726, 10.326], [8.869, 9.032, 9.948], [1.228, 3.154, 5.58], [0.986, 4.645, 11.925], [7.602, 1.926, 7.214], [0.953, 1.858, 6.54], [0.388, 7.246, 10.429], [5.069, 4.354, 6.023], [8.758, 5.802, 9.92], [4.508, 6.678, 11.8], [7.351, 2.871, 11.789], [2.431, 1.623, 7.15], [10.278, 2.245, 7.595], [0.521, 1.571, 11.851], [8.104, 1.6, 11.063], [3.51, 1.493, 8.342], [5.62, 2.829, 5.703], [5.017, 1.381, 7.808], [6.061, 7.128, 12.135], [6.523, 4.236, 11.435], [8.871, 6.285, 6.044], [3.894, 5.248, 11.38], [1.042, 1.427, 10.286], [7.275, 6.494, 6.386], [6.917, 5.694, 12.09], [10.138, 8.593, 10.85], [2.263, 4.556, 7.64], [8.531, 4.134, 7.97], [7.148, 0.301, 10.789], [10.399, 9.663, 6.907], [6.222, 5.468, 5.631], [3.064, 0.186, 9.151], [4.865, 3.372, 16.133], [7.186, 9.444, 6.967], [1.991, 6.312, 20.185], [3.802, 9.95, 25.86], [9.01, 0.714, 20.379], [9.173, 7.625, 21.646], [9.038, 2.304, 23.859], [7.298, 7.51, 25.815], [7.304, 9.953, 25.863], [5.549, 3.551, 25.443], [5.569, 2.425, 21.781], [7.301, 0.893, 24.338], [3.826, 6.967, 18.531], [7.186, 1.115, 22.138], [3.799, 2.257, 25.81], [3.728, 0.124, 20.367], [3.804, 6.138, 24.337], [9.051, 10.274, 24.049], [4.074, 10.024, 18.408], [3.798, 4.701, 25.868], [7.26, 3.641, 22.177], [2.044, 2.297, 23.858], [0.304, 4.697, 25.873], [9.046, 7.551, 23.857], [5.553, 10.274, 24.046], [0.31, 1.349, 22.025], [0.149, 7.128, 17.685], [-0.271, 1.447, 17.674], [3.897, 5.54, 20.06], [7.338, 6.329, 22.21], [2.008, 1.215, 20.285], [5.554, 8.803, 25.435], [5.547, 2.301, 23.855], [3.006, 9.952, 16.612], [7.299, 4.702, 25.872], [8.876, 2.389, 21.657], [7.518, 4.798, 15.571], [0.294, 2.255, 25.813], [9.048, 3.552, 25.447], [5.814, 7.663, 21.776], [5.553, 5.022, 24.053], [4.019, 1.037, 22.178], [7.301, 6.141, 24.343], [7.482, 8.886, 21.647], [7.535, 0.895, 18.08], [2.055, 8.8, 25.436], [0.305, 6.135, 24.34], [7.198, -0.064, 20.281], [3.87, 6.641, 21.996], [2.06, 7.546, 23.851], [7.294, 2.259, 25.816], [3.808, 7.508, 25.808], [9.052, 5.025, 24.06], [1.823, 7.54, 21.809], [3.801, 0.888, 24.335], [7.258, 4.91, 20.563], [2.457, 7.933, 16.083], [8.528, 3.499, 20.048], [2.312, 9.04, 20.47], [0.309, 7.506, 25.807], [5.56, 1.215, 20.114], [2.052, 5.019, 24.05], [9.052, 8.804, 25.44], [0.856, 3.339, 19.551], [0.127, 3.714, 21.965], [0.302, 9.946, 25.866], [0.46, 8.34, 16.14], [5.303, 8.37, 18.395], [9.586, 8.269, 12.339], [2.049, 10.271, 24.047], [0.3, 0.887, 24.34], [2.05, 3.551, 25.443], [2.91, 1.591, 16.875], [5.554, 7.55, 23.851], [1.873, 7.658, 18.649], [9.856, 8.621, 19.906], [8.57, 6.42, 20.004], [9.233, 9.392, 16.934], [3.443, 4.05, 18.442], [1.372, 2.879, 21.065], [6.268, 4.644, 18.057], [0.294, 8.938, 22.148], [6.427, 5.534, 16.597], [8.846, 7.698, 18.503], [0.397, 10.245, 20.636], [3.347, 3.294, 16.861], [2.267, 4.149, 15.916], [7.067, 7.057, 17.197], [5.289, 4.106, 20.643], [0.225, 6.383, 22.22], [9.974, 7.314, 14.775], [4.358, 7.934, 14.8], [5.107, 9.11, 20.564], [4.961, 6.018, 15.79], [4.899, 8.844, 16.438], [1.502, 9.485, 17.818], [7.164, 8.958, 18.882], [1.098, 10.166, 15.292], [5.92, 7.778, 13.589], [8.539, 1.303, 15.526], [8.885, 0.671, 17.038], [5.764, 6.571, 20.056]]}, "run_times": ["melt and quench of 2 cells with the learned potential PET-MAD, 64 runs (172 atoms): 2,296 to 7,483 s each on 4 vCPUs (AMD EPYC, Intel Xeon).", "r²SCAN relaxation, 128 runs (172 atoms): 174 to 1,281 s each on 16 vCPUs (AMD EPYC, Intel Xeon).", "HSE06 single point, 4 runs (172 atoms): 741 to 2,002 s each on 16 vCPUs (AMD EPYC, Intel Xeon)."]}